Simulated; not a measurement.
{"formula": "Nd(OH)2Cl", "space_group": "P2_1/m", "property": "Seebeck coefficient against doping and temperature", "of": {"carriers": "holes"}, "method": {"name": "Boltzmann equation at a constant relaxation time, on HSE06's bands without spin–orbit coupling, as our own script fitted them to its levels and r²SCAN's", "program": "Our DFT code and BoltzTraP2 26.3.1", "known_error": "In our only tests with gaps over 1 eV in r²SCAN, on three oxides and TiCoSb, whose gaps reach 2.2 eV, it fell short of all 14 measured coefficients, typically by a third. Those tests were with spin–orbit coupling."}, "notes": ["BoltzTraP2 interpolated the bands from 232 k-points that symmetry leaves distinct, and misses further points near the edges by about 1 meV.", "Each mass is that of one parabolic band with as many holes and the same conductivity or Seebeck coefficient.", "The values without an axis are for grains of all orientations side by side. In so low a symmetry the axes are the conductivity's principal ones, which are found anew at each doping and temperature.", "While one sign of carrier conducts, the coefficient depends on how the relaxation time changes with energy, and not on its length. The second set of values has scattering in proportion to the density of states, which in doped crystals missed measurements by more, nearly always falling short, and sometimes had the wrong sign.", "Doping only moves the Fermi level in the static crystal's bands, which is crude at 10²¹ per cm³. Phonon drag and polarons are left out, and whether the crystal can be so doped or so heated isn't calculated.", "The remaining notes are on the crystal's structure and ground state.", "Nd is calculated as trivalent, with its 4f electrons held in the core, so their moment and levels are left out. Its PAW file is pslibrary's, regenerated with an added f projector that was set by agreement with VASP.", "The gap in r²SCAN is usually too narrow, but the 4f levels that are left out, above all Pr's and Tb's, can really lie inside a wide gap, and make the real one narrower still."], "caution": "Some of these results are doubtful; see the notes after them.", "values": {"net_doping_per_cm3": [1e+18, 1e+19, 1e+20, 1e+21], "seebeck_coefficient_microvolt_per_K": {"300 K": [607, 412, 234, 106], "600 K": [740, 542, 348, 172], "900 K": [798, 600, 402, 212]}, "seebeck_coefficient_with_scattering_by_density_of_states_microvolt_per_K": {"300 K": [494, 299, 128, 50], "600 K": [632, 435, 245, 100], "900 K": [709, 511, 316, 143]}, "seebeck_coefficient_by_axis_microvolt_per_K": {"best conducting": {"300 K": [574, 378, 205, 104], "600 K": [750, 552, 355, 169], "900 K": [798, 600, 402, 210]}, "second": {"300 K": [637, 441, 260, 109], "600 K": [731, 533, 341, 177], "900 K": [799, 601, 404, 218]}, "third": {"300 K": [629, 431, 242, 104], "600 K": [739, 542, 346, 169], "900 K": [795, 597, 400, 209]}}, "conductivity_over_relaxation_time_1e18_per_ohm_m_s": {"300 K": [0.017, 0.17, 1.6, 14], "600 K": [0.014, 0.14, 1.4, 13], "900 K": [0.012, 0.12, 1.2, 11]}, "conductivity_over_relaxation_time_by_axis_1e18_per_ohm_m_s": {"best conducting": {"300 K": [0.022, 0.22, 1.9, 17], "600 K": [0.016, 0.16, 1.6, 15], "900 K": [0.014, 0.14, 1.4, 13]}, "second": {"300 K": [0.016, 0.16, 1.7, 14], "600 K": [0.015, 0.15, 1.5, 13], "900 K": [0.013, 0.13, 1.3, 12]}, "third": {"300 K": [0.012, 0.12, 1.2, 10], "600 K": [0.01, 0.1, 1.0, 9.5], "900 K": [0.0089, 0.089, 0.88, 8.2]}}, "fermi_level_below_the_valence_band_top_eV": {"300 K": [-0.11, -0.05, 0.02, 0.12], "600 K": [-0.3, -0.18, -0.05, 0.09], "900 K": [-0.51, -0.33, -0.15, 0.05]}, "conductivity_mass_in_electron_masses": {"300 K": [1.7, 1.7, 1.8, 2.1], "600 K": [2.0, 2.0, 2.1, 2.3], "900 K": [2.4, 2.4, 2.4, 2.6]}, "seebeck_mass_in_electron_masses": {"300 K": [2.4, 2.5, 2.8, 3.9], "600 K": [3.4, 3.4, 3.5, 3.7], "900 K": [3.5, 3.5, 3.5, 3.6]}, "highest_power_factor_over_relaxation_time_1e10_W_per_m_K2_s": {"300 K": 15, "600 K": 37, "900 K": 50}, "doping_at_that_power_factor_per_cm3": {"300 K": 1e+21, "600 K": 1e+21, "900 K": 1e+21}, "seebeck_coefficient_at_that_power_factor_microvolt_per_K": {"300 K": 106, "600 K": 172, "900 K": 212}, "gap_of_these_bands_eV": 6.45}, "structure": {"cell": {"a": 6.226, "b": 3.889, "c": 6.863, "beta": 113.37}, "sites": [["Nd", "2e", 0.188, 0.25, 0.3655], ["O", "2e", 0.0754, 0.25, 0.6654], ["O", "2e", 0.6008, 0.25, 0.419], ["H", "2e", 0.202, 0.25, 0.8041], ["H", "2e", 0.6128, 0.25, 0.2831], ["Cl", "2e", 0.747, 0.25, 0.9412]], "relaxed_in": "r²SCAN", "starting_structure": "a measured one from the Crystallography Open Database"}, "ground_state": {"method": "r²SCAN", "program": "our DFT code", "energy_above_hull_meV_per_atom": 0, "magnetic_order_without_4f_moments": "none"}, "notes_on_the_results": {"notes": ["The bands are r²SCAN's, corrected by a fit to HSE06's own levels at 63 k-points. Near the edges the fit misses a point that is left out of it by about 4 meV, on average.", "The bands have a gap of 6.45 eV, against a gap of 5.46 eV in r²SCAN. The 4f electrons of Nd are held in the core. That leaves out their moments, which would scatter the carriers, and their levels, which may lie in the gap and trap them.", "Within 0.3 eV of their top, the valence bands have maxima at Γ (one valley) and at Γ (one valley, 0.07 eV lower).", "These bands leave out spin–orbit coupling, which our DFT code can't give with the PAW files that we made to hold 4f in the core. It would change the coefficient wherever it splits or moves a band's edge. In VASP's r²SCAN, the bands have a gap of 5.42 eV with it, and a gap of 5.45 eV without.", "The highest power factor is sought among the dopings of 10¹⁷ to 10²¹ per cm³ that give the coefficient the carriers' own sign, and leave the Fermi level within 0.5 eV of the gap. At 300, 600 and 900 K it is still rising at one of those limits.", "The remaining notes are on the crystal's structure and ground state.", "An estimate puts this formula's other structure higher. It rests on a stored DFT result in VASP's r²SCAN, shifted by a fit to the scale of our DFT code's r²SCAN. Only the shift depends on a structure that a learned potential relaxed."]}, "run_times": {"this_property": ["Our DFT code, r²SCAN single point with band energies, 5 runs (12 atoms, 60 k-points): from 9 s (bands at 10 k-points) to 17 s (bands at 72 k-points) on 4 vCPUs (Intel Xeon), summing to 59 s.", "Our DFT code, r²SCAN single point with band energies (12 atoms, 60 k-points, bands at 144 k-points): 8 s on 16 vCPUs (Intel Xeon).", "Gaussian-process model of a hybrid's correction to the bands, 3 runs: 1 s each on 4 vCPUs (AMD EPYC), summing to 3 s.", "Our DFT code, HSE06 single point with band energies, 2 runs (12 atoms, 45 k-points, light settings): 2.0 min (bands at 20 k-points) and 2.0 min (bands at 28 k-points) on 16 vCPUs (Intel Xeon).", "BoltzTraP2, band interpolation and Boltzmann transport (12 atoms, 10 bands, 232 irreducible k-points): 4 s on 4 vCPUs (AMD EPYC).", "BoltzTraP2, band interpolation and search for valleys (12 atoms, 10 bands, 232 irreducible k-points): 2 s on 4 vCPUs (AMD EPYC).", "Together these used 70 vCPU-minutes."]}}